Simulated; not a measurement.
{"formula": "Sc5Te", "space_group": "Cm", "property": "magnetic ground state among collinear orders", "method": {"name": "r²SCAN", "program": "dft", "known_error": "On metals with no moment on V to Ni or in an f shell in our tests, it told rightly whether a magnet has a net moment or is an antiferromagnet in 4 of 7, gave moments to 7 of 18 that have no magnetic order, and made weak magnets' moments several times too large. Its competing phases and elements may have used any of our builds. Put on one zero, their energies agreed within 0.13 meV per atom in nine of ten, but about one magnetic run in fifty ended in another state."}, "notes": ["The moments are spins alone, and a site's is that within a sphere whose radius is about 0.4 of its atom's shortest bond.", "A label such as Sc1 counts that element's sites, in the structure's order.", "The values with spin–orbit coupling rest on a further run, with no atom moved and the spins started along c. All the others leave it out.", "The polarisation is averaged over about 0.1 eV."], "caution": "Some of these results are doubtful; see the notes after them.", "structure": {"cell": {"a": 11.429, "b": 3.588, "c": 7.335, "beta": 105.96}, "sites": [["Sc", "2a", 0, 0, 0], ["Sc", "2a", 0.0174, 0, 0.5806], ["Sc", "2a", 0.3132, 0, 0.6755], ["Sc", "2a", 0.3511, 0, 0.2421], ["Sc", "2a", 0.6368, 0, 0.3294], ["Te", "2a", 0.6964, 0, 0.9239]], "relaxed_in": "r²SCAN", "starting_structure": "a calculated one from the Alexandria database"}, "values": {"magnetic_order": "ferrimagnetic", "kind_of_order_is_decided_in_this_method": false, "net_moment_μB_per_formula_unit": 0.02, "magnetisation_T": 0.002, "site_moments_μB": {"Sc1": -0.07, "Sc3": 0.23, "Sc5": -0.17}, "spin_polarisation_at_fermi_level_percent": 4, "with_spin_orbit": {"sizes_of_spin_moments_μB": {"Sc": {"from": 0.01, "to": 0.22}}, "net_spin_moment_μB_per_formula_unit": 0.06}, "without_it_on_the_same_k_points": {"sizes_of_spin_moments_μB": {"Sc": {"from": 0.01, "to": 0.22}}, "net_spin_moment_μB_per_formula_unit": 0.06}, "list_of_orders": [{"order": "the ground state's order (spins opposed in all of the Sc3–Sc5 pairs at 3.30 Å, all at 5.03 Å and all at 5.97 Å)", "energy_meV_per_magnetic_atom": 0}, {"order": "spins opposed in none of the Sc3–Sc5 pairs at 3.30 Å, all at 5.03 Å and none at 5.97 Å (0.2 μB on only 3/4 of the Sc)", "energy_meV_per_magnetic_atom": 1.9}, {"order": "spins opposed in none of the Sc3–Sc5 pairs at 3.30 Å, all at 5.03 Å and none at 5.97 Å", "energy_meV_per_magnetic_atom": 1.9}, {"order": "no moments", "energy_meV_per_magnetic_atom": 3.2}]}, "ground_state": {"method": "r²SCAN", "program": "dft", "energy_above_hull_meV_per_atom": 123}, "notes_on_the_results": {"notes": ["Another order lies about as low in the rougher runs, and the net moment is small, so the kind of order isn't decided.", "By their coarse meshes of k-points, the list's energies can be several meV off.", "Spins are opposed in all of the Sc3–Sc5 pairs at 3.30 Å and in none of the Sc3–Sc3 pairs at 3.59 Å. The pairs that Te bridges at over 140° are Sc–Te–Sc at 5.97 Å (141°), all opposed. DFT often gives a metal weak moments that the real one lacks, so this one's may not be real.", "This is the lowest state found from 13 collinear starts. The list's distances and energies, per magnetic atom, are from rougher runs with fewer k-points, on the structure relaxed from parallel spins. Some spins of a parallel start turned over by themselves, so there is no relaxed parallel state to compare with. The atoms that count as magnetic here are 2/5 of the Sc."]}}